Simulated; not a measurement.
{"series": "Ions by the loss of CNMe from MCp(CO)(CNMe), in the gas", "what_changes": "the central atom, M", "about": "These values are gathered from the members' own records, and the series may have further members that aren't given here. A pair of members is compared in the methods that have both. The methods disagree on it if two put it in opposite orders, each by more than any stated margin, and it's otherwise too close to tell if one is within that margin. Signs are counted likewise. A percentage is null where the mean size is within the margin. Agreement between methods doesn't show that they're right.", "quantities": [{"quantity": "the threshold at 0 K of dissociative attachment, with the electron on what is lost, in eV", "methods_and_checks": ["A threshold is the least energy that an electron has to bring for the parts at rest, with no barrier or resonance calculated, and a negative one means that the step gives out energy. Single points in PySCF, in a triple-zeta basis with diffuse functions (quadruple zeta for CCSD(T)), on ωB97X-D3(BJ) structures, with a shared spin–orbit shift and, unless the value is vertical, zero-point energy. A member may never have been made. Each ion has the lowest form that any start reached. Other isomers weren't searched for, and may lie lower. Thresholds of attachment aren't checked against measurements."], "members": [{"member": "e⁻ + MnCp(CO)(CNMe) → MnCp(CO) + CNMe⁻ (as loosely held pieces)", "note": "CNMe⁻ has 1 stretched or broken N–C bond (3.40 Å). Without the long bond, its pieces are CN (Hirshfeld charge -0.92) and CH3 (Hirshfeld charge -0.08). So this value isn't comparable with an intact ion's. The methods disagree on the spin of MnCp(CO)(CNMe): the singlet is lower in B2GP-PLYP-D3(BJ), by up to 0.10 eV. The relaxed MnCp(CO)(CNMe) is taken as the triplet in every method. In the reference determinant of B2GP-PLYP-D3(BJ), MnCp(CO)(CNMe) is a mixture of spins (⟨S²⟩ is 2.58, against 2.00 for a pure triplet), which makes B2GP-PLYP-D3(BJ) less sure. Its own record has more doubts.", "ωB97M-V": 1.27, "PBE0-D3(BJ)": 1.46, "r²SCAN-D4": 1.75, "B2GP-PLYP-D3(BJ)": 1.47}, {"member": "e⁻ + CoCp(CO)(CNMe) → CoCp(CO) + CNMe⁻ (as loosely held pieces)", "note": "CNMe⁻ has 1 stretched or broken N–C bond (3.40 Å). Without the long bond, its pieces are CN (Hirshfeld charge -0.92) and CH3 (Hirshfeld charge -0.08). So this value isn't comparable with an intact ion's. The double hybrid lies 0.68 eV outside the other functionals' range for this value. Either side may be wrong, as where one determinant describes a species badly.", "ωB97M-V": 1.38, "PBE0-D3(BJ)": 1.67, "r²SCAN-D4": 1.98, "B2GP-PLYP-D3(BJ)": 2.66}, {"member": "e⁻ + RhCp(CO)(CNMe) → RhCp(CO) + CNMe⁻ (as loosely held pieces)", "note": "CNMe⁻ has 1 stretched or broken N–C bond (3.40 Å). Without the long bond, its pieces are CN (Hirshfeld charge -0.92) and CH3 (Hirshfeld charge -0.08). So this value isn't comparable with an intact ion's. The methods disagree on the spin of RhCp(CO): the triplet is lower in r²SCAN-D4, by up to 0.03 eV. The relaxed RhCp(CO) is taken as the singlet in every method.", "ωB97M-V": 2.43, "PBE0-D3(BJ)": 2.79, "r²SCAN-D4": 2.69, "B2GP-PLYP-D3(BJ)": 2.75}, {"member": "e⁻ + IrCp(CO)(CNMe) → IrCp(CO) + CNMe⁻ (as loosely held pieces)", "note": "CNMe⁻ has 1 stretched or broken N–C bond (3.40 Å). Without the long bond, its pieces are CN (Hirshfeld charge -0.92) and CH3 (Hirshfeld charge -0.08). So this value isn't comparable with an intact ion's. The singlet of IrCp(CO) lies too close to its triplet to be sure of its spin.", "ωB97M-V": 3.09, "PBE0-D3(BJ)": 3.43, "r²SCAN-D4": 3.18, "B2GP-PLYP-D3(BJ)": 3.47}], "agreement": {"margin": 0.05, "all methods": {"on_each_member's_sign": {"agree": 4, "disagree": 0}, "on_each_pair's_order": {"agree": 6, "disagree": 0}}, "PBE0-D3(BJ) against ωB97M-V": {"on_each_member's_sign": {"agree": 4, "disagree": 0}, "on_each_pair's_order": {"agree": 6, "disagree": 0}, "mean_difference": 0.295, "mean_absolute_difference_as_percent_of_the_mean_size": 14.4, "mean_absolute_difference_in_changes_between_members_as_percent_of_their_mean_size": 8.6}, "r²SCAN-D4 against ωB97M-V": {"on_each_member's_sign": {"agree": 4, "disagree": 0}, "on_each_pair's_order": {"agree": 6, "disagree": 0}, "mean_difference": 0.358, "mean_absolute_difference_as_percent_of_the_mean_size": 17.5, "mean_absolute_difference_in_changes_between_members_as_percent_of_their_mean_size": 26.9}, "B2GP-PLYP-D3(BJ) against ωB97M-V": {"on_each_member's_sign": {"agree": 4, "disagree": 0}, "on_each_pair's_order": {"agree": 6, "disagree": 0}, "mean_difference": 0.545, "mean_absolute_difference_as_percent_of_the_mean_size": 26.7, "mean_absolute_difference_in_changes_between_members_as_percent_of_their_mean_size": 50.7}}}, {"quantity": "the threshold at 0 K of dissociative ionisation, in eV", "methods_and_checks": ["A threshold is the least energy that an electron has to bring for the parts at rest, with no barrier or resonance calculated, and a negative one means that the step gives out energy. Single points in PySCF, in a triple-zeta basis with diffuse functions (quadruple zeta for CCSD(T)), on ωB97X-D3(BJ) structures, with a shared spin–orbit shift and, unless the value is vertical, zero-point energy. A member may never have been made. Each ion has the lowest form that any start reached. Other isomers weren't searched for, and may lie lower. The check that follows covers only the members that are marked as within it. On 16 measured thresholds of dissociative ionisation (of halomethanes, three hydrides and three carbonyls), ωB97M-V is off by a mean of 0.25 eV (2.1%), which passes the limit of 3% that was set beforehand, as do its trends."], "members": [{"member": "e⁻ + MnCp(CO)(CNMe) → MnCp(CO)⁺ + CNMe + 2 e⁻", "note": "The methods disagree on the spin of MnCp(CO)(CNMe): the singlet is lower in B2GP-PLYP-D3(BJ), by up to 0.10 eV. The relaxed MnCp(CO)(CNMe) is taken as the triplet in every method. In the reference determinant of B2GP-PLYP-D3(BJ), MnCp(CO)(CNMe) is a mixture of spins (⟨S²⟩ is 2.58, against 2.00 for a pure triplet), which makes B2GP-PLYP-D3(BJ) less sure.", "ωB97M-V": 7.14, "PBE0-D3(BJ)": 7.34, "r²SCAN-D4": 8.11, "B2GP-PLYP-D3(BJ)": 7.11}, {"member": "e⁻ + CoCp(CO)(CNMe) → CoCp(CO)⁺ + CNMe + 2 e⁻", "note": "The methods disagree on the spin of CoCp(CO)⁺: the doublet is lower in r²SCAN-D4, by up to 0.11 eV. The relaxed CoCp(CO)⁺ is taken as the quartet in every method. The double hybrid lies 0.78 eV outside the other functionals' range for this value. Either side may be wrong, as where one determinant describes a species badly.", "ωB97M-V": 8.34, "PBE0-D3(BJ)": 8.62, "r²SCAN-D4": 9.46, "B2GP-PLYP-D3(BJ)": 10.24}, {"member": "e⁻ + RhCp(CO)(CNMe) → RhCp(CO)⁺ + CNMe + 2 e⁻", "ωB97M-V": 8.94, "PBE0-D3(BJ)": 9.23, "r²SCAN-D4": 9.4, "B2GP-PLYP-D3(BJ)": 9.47}, {"member": "e⁻ + IrCp(CO)(CNMe) → IrCp(CO)⁺ + CNMe + 2 e⁻", "note": "ωB97M-V lies 0.32 eV outside the other functionals' range for this value, so the main value is unsure. In smaller compounds of transition metals where it did so, CCSD(T) usually lay towards the others.", "ωB97M-V": 9.73, "PBE0-D3(BJ)": 10.05, "r²SCAN-D4": 10.17, "B2GP-PLYP-D3(BJ)": 10.19}], "agreement": {"margin": 0.05, "all methods": {"on_each_member's_sign": {"agree": 4, "disagree": 0}, "on_each_pair's_order": {"agree": 4, "disagree": 1, "too_close_to_tell": 1}}, "PBE0-D3(BJ) against ωB97M-V": {"on_each_member's_sign": {"agree": 4, "disagree": 0}, "on_each_pair's_order": {"agree": 6, "disagree": 0}, "mean_difference": 0.273, "mean_absolute_difference_as_percent_of_the_mean_size": 3.2, "mean_absolute_difference_in_changes_between_members_as_percent_of_their_mean_size": 4.4}, "r²SCAN-D4 against ωB97M-V": {"on_each_member's_sign": {"agree": 4, "disagree": 0}, "on_each_pair's_order": {"agree": 5, "disagree": 1}, "mean_difference": 0.748, "mean_absolute_difference_as_percent_of_the_mean_size": 8.8, "mean_absolute_difference_in_changes_between_members_as_percent_of_their_mean_size": 30.5}, "B2GP-PLYP-D3(BJ) against ωB97M-V": {"on_each_member's_sign": {"agree": 4, "disagree": 0}, "on_each_pair's_order": {"agree": 4, "disagree": 1, "too_close_to_tell": 1}, "mean_difference": 0.715, "mean_absolute_difference_as_percent_of_the_mean_size": 8.6, "mean_absolute_difference_in_changes_between_members_as_percent_of_their_mean_size": 70.0}}}, {"quantity": "the threshold at 0 K of dissociative attachment, with the electron on what remains, in eV", "methods_and_checks": ["A threshold is the least energy that an electron has to bring for the parts at rest, with no barrier or resonance calculated, and a negative one means that the step gives out energy. Single points in PySCF, in a triple-zeta basis with diffuse functions (quadruple zeta for CCSD(T)), on ωB97X-D3(BJ) structures, with a shared spin–orbit shift and, unless the value is vertical, zero-point energy. A member may never have been made. Each ion has the lowest form that any start reached. Other isomers weren't searched for, and may lie lower. Thresholds of attachment aren't checked against measurements."], "members": [{"member": "e⁻ + MnCp(CO)(CNMe) → MnCp(CO)⁻ + CNMe", "note": "The methods disagree on the spin of MnCp(CO)(CNMe): the singlet is lower in B2GP-PLYP-D3(BJ), by up to 0.10 eV. The relaxed MnCp(CO)(CNMe) is taken as the triplet in every method. In the reference determinant of B2GP-PLYP-D3(BJ), MnCp(CO)(CNMe) is a mixture of spins (⟨S²⟩ is 2.58, against 2.00 for a pure triplet), which makes B2GP-PLYP-D3(BJ) less sure. Its own record has more doubts.", "ωB97M-V": 0.54, "PBE0-D3(BJ)": 0.54, "r²SCAN-D4": 0.8, "B2GP-PLYP-D3(BJ)": 0.8}, {"member": "e⁻ + CoCp(CO)(CNMe) → CoCp(CO)⁻ + CNMe", "note": "The double hybrid lies 1.31 eV outside the other functionals' range for this value. Either side may be wrong, as where one determinant describes a species badly. In ωB97M-V, CoCp(CO)⁻ is a mixture of spins (⟨S²⟩ is 0.94, against 0.75 for a pure doublet), and no energy is corrected for that.", "ωB97M-V": 0.32, "PBE0-D3(BJ)": 0.54, "r²SCAN-D4": 0.82, "B2GP-PLYP-D3(BJ)": 2.14}, {"member": "e⁻ + RhCp(CO)(CNMe) → RhCp(CO)⁻ + CNMe", "ωB97M-V": 0.75, "PBE0-D3(BJ)": 0.96, "r²SCAN-D4": 0.95, "B2GP-PLYP-D3(BJ)": 0.94}, {"member": "e⁻ + IrCp(CO)(CNMe) → IrCp(CO)⁻ + CNMe", "ωB97M-V": 1.32, "PBE0-D3(BJ)": 1.55, "r²SCAN-D4": 1.48, "B2GP-PLYP-D3(BJ)": 1.48}], "agreement": {"margin": 0.05, "all methods": {"on_each_member's_sign": {"agree": 4, "disagree": 0}, "on_each_pair's_order": {"agree": 3, "disagree": 3}}, "PBE0-D3(BJ) against ωB97M-V": {"on_each_member's_sign": {"agree": 4, "disagree": 0}, "on_each_pair's_order": {"agree": 5, "disagree": 0, "too_close_to_tell": 1}, "mean_difference": 0.165, "mean_absolute_difference_as_percent_of_the_mean_size": 22.5, "mean_absolute_difference_in_changes_between_members_as_percent_of_their_mean_size": 21.8}, "r²SCAN-D4 against ωB97M-V": {"on_each_member's_sign": {"agree": 4, "disagree": 0}, "on_each_pair's_order": {"agree": 5, "disagree": 0, "too_close_to_tell": 1}, "mean_difference": 0.28, "mean_absolute_difference_as_percent_of_the_mean_size": 38.2, "mean_absolute_difference_in_changes_between_members_as_percent_of_their_mean_size": 33.6}, "B2GP-PLYP-D3(BJ) against ωB97M-V": {"on_each_member's_sign": {"agree": 4, "disagree": 0}, "on_each_pair's_order": {"agree": 3, "disagree": 3}, "mean_difference": 0.607, "mean_absolute_difference_as_percent_of_the_mean_size": 82.9, "mean_absolute_difference_in_changes_between_members_as_percent_of_their_mean_size": 157.3}}}]}